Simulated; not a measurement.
{"film": "borosilicate glass with four B to 15 Si", "guest": "Mn", "method": "Plane-wave PAW DFT in our DFT code, at Γ, in fixed periodic cells with one added atom of the guest. Many starts were proposed by a learned potential, and r²SCAN found every structure here, with a cutoff of 330 eV, coarse grids and a held total spin. Energies are single points at those structures, with a free spin and the program's search for lower electronic states, in r²SCAN, r²SCAN+rVV10 and PBEsol at 570 eV, and in HSE06 and DD-PBE0 at 510 eV. (The cutoffs are smooth, and the program's warnings quote their upper ends, 10% higher.) Another method may prefer another site, spin or path than r²SCAN's. DD-PBE0 is PBE0 with 1/ε∞ of exact exchange, here 0.47. A full shell with a wide gap was tested for a magnetic state only in r²SCAN. There is no spin–orbit coupling, and no thermal or zero-point term. A cell's highest filled and lowest empty Kohn–Sham levels are given where they lie at the guest, shifted for its images, which can put them outside the gap.", "cells": "The film is modelled by 5 periodic cells, with no surface, which were chosen from 12 for a low energy and a wide gap. Each was built from chosen groups, with no dangling bond, by Wooten, Winer and Weaire's bond switching on our own rough springs, at a chosen 2.12 g/cm³, so its chemistry is assumed, and a deposited film has more defects. The learned potential PET-MAD-S 1.6 then relaxed each, with or without a brief anneal, and kept whichever of 40 or more local disturbances lowered it, and r²SCAN+rVV10 relaxed it to zero stress. This record uses 2 of them.", "check_against_measurements": "We found no measured energy of solution or charge level to check these against. Ten ions' bonds in silica, two silicate glasses and As₂Se₃ were a mean of 3.7% from those in X-ray absorption, and mostly too long, which missed our mark of 3%. The measured ions have compensating charges nearby, which these lack, and six are in a glass of another composition.", "known_errors": "Cells scatter by a median 0.14 eV, and in 10 trials another seed's first search moved the stablest energy by a mean of 0.15 eV (each about 6% of a typical one), and at worst by 0.65 eV. In cells four times as large, 9 energies at charge +1 moved by a mean of 0.02 eV (about 1%), 16 at +2 by 0.10 eV (2%), and 10 at higher charges by 0.25 eV (5%), and at worst by 0.53 eV. About a tenth of charged sites have a potential that is centred away from the guest, and can be further off. VASP's r²SCAN, at the same structures, differed from 21 energies of solution by a mean of 0.04 eV (1.5%). A search twice as hard found a site over 0.1 eV lower for 16 of 81 charges, and ended that much higher for 3. Real films have rarer and deeper sites, and other defects, than a few small cells do, and their density may differ.", "film_alone": {"atoms_in_a_cell": {"Si": 30, "B": 8, "O": 72}, "density_g_per_cm3": 2.11, "r²SCAN_permittivity_at_Γ_as_a_median_of_three_cells": {"static": 3.62, "optical": 2.11}, "gap_at_Γ_eV": {"r²SCAN": 6.36, "r²SCAN+rVV10": 6.22, "PBEsol": 5.68, "HSE06": 7.48, "DD-PBE0": 10.54}}, "definitions": "An energy of solution is that of moving one atom from its own crystal (Mn started in its antiferromagnetic tetragonal (γ) form, which in r²SCAN and r²SCAN+rVV10 slides to bcc, relaxed in each semilocal method on a dense mesh), or from the vacuum, to the lowest site found in a cell. Any electrons go to or from the middle of that method's gap. A real contact sets another Fermi level, and each eV higher adds the charge × 1 eV, so a negative energy needn't mean that the metal dissolves. A charge is the whole cell's, and needn't be the guest's oxidation state. Its images are corrected by Kumagai and Oba's scheme. Charges from 0 to +3 were tried. A learned potential relaxed over 100 starts in a cell, in its voids and its bonds, and at each charge r²SCAN relaxed the lowest few and some others. The guest replaces no atom, so a slow reaction with the film could end lower. A charge has values only if r²SCAN leaves no loose electron, hole or spin in the film in at least half of the cells, though the film's own bonds may take up or give a pair of electrons. A level under 0 or over the gap lies in a band. Two of the film's atoms count as bonded up to 0.33 Å over their covalent radii's sum, unless both are Si, Ge, B or P and they share two or more N, O or C neighbours. A bond is listed as broken or made only if their distance also changes by over 0.5 Å, and a metal's contacts with metals, Si or Ge aren't listed.", "stablest_charge_at_mid-gap": {"r²SCAN": "+1", "r²SCAN+rVV10": "+1", "PBEsol": "0", "HSE06": "+1", "DD-PBE0": "+2"}, "its_mean_energy_of_solution_eV": {"from_its_crystal": {"r²SCAN": 1.96, "r²SCAN+rVV10": 1.85, "PBEsol": 3.2}, "from_the_free_atom": {"r²SCAN": -1.26, "r²SCAN+rVV10": -1.6, "PBEsol": -1.35, "HSE06": -1.09, "DD-PBE0": -1.92}}, "references'_moments_μB": {"the_free_atom": 5.0, "an_atom_of_its_crystal": {"r²SCAN": 3.7, "r²SCAN+rVV10": 3.7, "PBEsol": 0.9}}, "mean_charge_levels_over_the_valence_edge_eV": {"r²SCAN": {"+2/+1": 2.79, "+1/0": 3.33}, "r²SCAN+rVV10": {"+2/+1": 2.78, "+1/0": 3.32}, "PBEsol": {"+2/0": 2.69}, "HSE06": {"+2/+1": 3.71, "+1/0": 4.25}, "DD-PBE0": {"+2/+1": 5.62, "+1/0": 6.39}}, "methods_agree_on": {"the_stablest_charge": false, "the_sign_from_its_crystal": true, "the_sign_from_the_free_atom": true}, "by_charge": {"0": {"mean_from_its_crystal_eV": {"r²SCAN": 2.11, "r²SCAN+rVV10": 2.06, "PBEsol": 3.2}, "mean_from_the_free_atom_eV": {"r²SCAN": -1.11, "r²SCAN+rVV10": -1.39, "PBEsol": -1.35, "HSE06": -0.58, "DD-PBE0": -0.45}, "r²SCAN_lowest_sites": {"cell 1": {"from_its_crystal_eV": 2.19, "film's_bonds_changed": {"broken": {"Si–O": 1}}, "neighbours_Å": "O 1.89, O 2.25, Si 2.51, O 2.53", "guest's_Bader_charge_e": 1.2, "cell's_moment_μB": 5.0, "guest's_Hirshfeld_moment_μB": 4.65, "highest_filled_level": {"over_the_film's_valence_edge_eV": 2.48, "share_on_the_guest": 0.44}, "lowest_empty_level": {"over_the_film's_valence_edge_eV": 5.38, "share_on_the_guest": 0.82}, "atoms_within_3.6_Å_of_the_guest_xyz": "O -1.72 -0.11 0.78; O 1.05 -1.81 0.82; Si 0.49 1.78 -1.70; O 1.24 0.28 2.18; B -2.38 1.04 0.86; Si 1.77 -1.26 2.20; O -2.55 1.86 -0.26; B 0.85 -3.15 0.46; O -0.34 1.42 -3.10; O -0.36 -3.45 -0.03; O -0.05 2.47 2.53; O 2.09 1.97 -2.12"}, "cell 2": {"from_its_crystal_eV": 2.03, "film's_bonds_changed": {"broken": {"Si–O": 2}, "made": {"Si–O": 1}}, "neighbours_Å": "O 1.96, O 2.26, Si 2.49, O 2.62", "guest's_Bader_charge_e": 1.21, "cell's_moment_μB": 5.0, "guest's_Hirshfeld_moment_μB": 4.65, "highest_filled_level": {"over_the_film's_valence_edge_eV": 2.33, "share_on_the_guest": 0.4}, "lowest_empty_level": {"over_the_film's_valence_edge_eV": 5.44, "share_on_the_guest": 0.8}, "atoms_within_3.6_Å_of_the_guest_xyz": "O -1.09 0.36 -1.58; O -0.92 -2.07 -0.02; Si 2.35 -0.24 0.78; O -0.68 -1.35 2.14; O -1.44 2.05 1.23; B -0.96 -2.41 1.32; O 0.24 2.58 -1.40; Si -1.18 1.92 -1.94; B -1.85 -2.11 -1.06; O -3.27 0.52 0.39; O 3.27 -0.68 -0.54; O -0.23 0.98 3.26; O 2.52 -1.43 1.92; Si -2.82 2.07 0.37; Si -0.57 2.39 2.55"}}}, "+1": {"mean_from_its_crystal_eV": {"r²SCAN": 1.96, "r²SCAN+rVV10": 1.85, "PBEsol": 3.44}, "mean_from_the_free_atom_eV": {"r²SCAN": -1.26, "r²SCAN+rVV10": -1.6, "PBEsol": -1.12, "HSE06": -1.09, "DD-PBE0": -1.57}, "r²SCAN_lowest_sites": {"cell 1": {"from_its_crystal_eV": 2.09, "charge_correction_in_that_eV": 0.48, "film's_bonds_changed": "none", "neighbours_Å": "O 2.34, O 2.36, O 2.36", "guest's_Bader_charge_e": 0.92, "cell's_moment_μB": 6.0, "guest's_Hirshfeld_moment_μB": 5.58, "highest_filled_level": {"over_the_film's_valence_edge_eV": 1.98, "share_on_the_guest": 0.72}, "lowest_empty_level": {"over_the_film's_valence_edge_eV": 3.82, "share_on_the_guest": 0.93}, "atoms_within_3.6_Å_of_the_guest_xyz": "O -0.79 0.51 -2.15; O -2.35 0.00 0.19; O 0.68 -1.48 -1.71; Si -0.30 -0.87 -2.88; B -2.78 -0.94 1.11; O 0.10 -3.02 0.98; O -2.30 -2.19 0.95; Si -3.01 1.54 0.12; O -2.12 2.39 1.14; Si 2.23 -2.06 -1.66; Si -1.55 1.93 -2.47; O 3.16 -0.73 -1.56"}, "cell 2": {"from_its_crystal_eV": 1.83, "charge_correction_in_that_eV": 0.46, "film's_bonds_changed": "none", "neighbours_Å": "O 2.29, O 2.30, O 2.61", "guest's_Bader_charge_e": 0.96, "cell's_moment_μB": 6.0, "guest's_Hirshfeld_moment_μB": 5.52, "highest_filled_level": {"over_the_film's_valence_edge_eV": 2.48, "share_on_the_guest": 0.64}, "lowest_empty_level": {"over_the_film's_valence_edge_eV": 4.18, "share_on_the_guest": 0.92}, "atoms_within_3.6_Å_of_the_guest_xyz": "O -1.91 0.32 1.21; O 0.62 -0.84 2.05; O 0.40 -2.56 0.25; O -2.46 0.39 -1.00; B -2.85 0.67 0.26; Si 1.06 -2.41 1.72; O 2.59 1.86 0.45; B 1.28 -0.09 3.04; B -2.06 0.27 2.62; O 1.60 1.18 2.77; O 1.74 2.22 -2.07"}}}, "+2": {"mean_from_its_crystal_eV": {"r²SCAN": 2.35, "r²SCAN+rVV10": 2.18, "PBEsol": 3.5}, "mean_from_the_free_atom_eV": {"r²SCAN": -0.87, "r²SCAN+rVV10": -1.28, "PBEsol": -1.05, "HSE06": -1.06, "DD-PBE0": -1.92}, "r²SCAN_lowest_sites": {"cell 1": {"from_its_crystal_eV": 2.43, "charge_correction_in_that_eV": 1.76, "film's_bonds_changed": "none", "neighbours_Å": "O 2.14, O 2.16, O 2.20, O 2.22, O 2.26, O 2.53", "guest's_Bader_charge_e": 1.56, "cell's_moment_μB": 5.0, "guest's_Hirshfeld_moment_μB": 4.58, "lowest_empty_level": {"over_the_film's_valence_edge_eV": 2.75, "share_on_the_guest": 0.87}, "atoms_within_3.6_Å_of_the_guest_xyz": "O -0.17 0.05 -2.14; O 1.30 1.37 1.04; O 0.88 -1.97 -0.42; O -1.05 -1.79 0.79; O -1.19 1.40 1.31; O 2.08 0.76 -1.22; O -2.39 -0.59 -1.00; B -0.14 -2.69 0.21; Si 0.16 1.86 2.13; O -1.40 2.34 -0.81; Si 1.45 0.04 -2.52; B -1.96 2.16 0.40; Si 2.37 1.91 -0.11; Si -1.78 -0.19 -2.47; Si -2.64 -1.59 0.28; B 1.65 -2.42 -1.52; O 1.91 -1.51 -2.49"}, "cell 2": {"from_its_crystal_eV": 2.27, "charge_correction_in_that_eV": 1.8, "film's_bonds_changed": "none", "neighbours_Å": "O 2.07, O 2.17, O 2.21, O 2.22, O 2.39", "guest's_Bader_charge_e": 1.58, "cell's_moment_μB": 5.0, "guest's_Hirshfeld_moment_μB": 4.63, "lowest_empty_level": {"over_the_film's_valence_edge_eV": 2.45, "share_on_the_guest": 0.89}, "atoms_within_3.6_Å_of_the_guest_xyz": "O -2.03 0.41 0.02; O 1.89 0.76 0.73; O 1.14 -1.38 -1.28; O -0.32 -2.10 0.67; O 0.15 0.44 2.35; O -1.36 0.17 -2.43; Si 0.90 -2.71 -0.31; O -1.06 2.76 0.43; Si 1.79 0.44 2.36; Si -2.21 1.77 1.01; B 2.87 1.20 -0.18; Si -2.71 0.25 -1.53; O 3.03 0.45 -1.29; Si 2.56 -0.89 -2.06; B -0.83 0.96 3.20; O -1.97 1.41 2.57; Si -0.65 -2.76 2.18"}}}}, "charges_with_no_value": {"+3": "In r²SCAN a hole lies in the film, or in a new bond between its anions, in most or all of the cells."}, "doubts": ["Some of these results are doubtful; see the notes after them."], "notes_on_the_results": {"doubts": ["No lower charge than the stablest was tried."]}, "run_times": ["the guest's starting places, by geometry alone, 2 runs: 8 to 9 s each on 4 vCPUs (AMD EPYC 9755).", "relaxations with a learned potential, and not DFT, 16 runs (111 atoms): 7 to 36 s each on one shared H100.", "relaxations at each charge, in r²SCAN at the searches' cutoff, in our DFT code, 2 runs (111 atoms): 282 to 299 s each on one H100.", "single points in r²SCAN, then r²SCAN+rVV10, then PBEsol, with the search for lower states, in our DFT code, 8 runs (110 to 111 atoms): 58 to 302 s each on 8 vCPUs (AMD EPYC, AMD EPYC 9755).", "single points in HSE06, then DD-PBE0, with the search for lower states, in our DFT code, 2 runs (110 atoms): 16 to 19 s each on one H200.", "single points in HSE06, then DD-PBE0, with the search for lower states, in our DFT code, 6 runs (111 atoms): 30 to 48 s each on one H100.", "relaxations of the film with the guest taken out, in r²SCAN at the searches' cutoff, in our DFT code, 2 runs (110 atoms): 366 to 413 s each on 4 vCPUs (AMD EPYC 9755).", "relaxations at each charge, in r²SCAN at the searches' cutoff, in our DFT code (111 atoms): 1,303 s on 4 vCPUs (AMD EPYC 9755).", "single points in r²SCAN, with the search for lower states, in our DFT code (110 atoms): 98 s on 8 vCPUs (AMD EPYC 9845).", "the free atom in r²SCAN, in our DFT code (1 atoms): 28 s on 8 vCPUs (AMD EPYC).", "the free atom in r²SCAN+rVV10, in our DFT code (1 atoms): 37 s on 8 vCPUs (AMD EPYC).", "the free atom in PBEsol, in our DFT code (1 atoms): 21 s on 8 vCPUs (AMD EPYC).", "the free atom in HSE06, in our DFT code (1 atoms): 31 s on 8 vCPUs (AMD EPYC).", "the free atom in DD-PBE0, in our DFT code (1 atoms): 44 s on 8 vCPUs (AMD EPYC).", "the guest's own crystal, relaxed in r²SCAN, in our DFT code (2 atoms): 22 s on 8 vCPUs (AMD EPYC).", "the guest's own crystal, relaxed in r²SCAN+rVV10, in our DFT code (2 atoms): 30 s on 8 vCPUs (AMD EPYC).", "the guest's own crystal, relaxed in PBEsol, in our DFT code (2 atoms): 14 s on 8 vCPUs (AMD EPYC)."]}